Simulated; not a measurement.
{"formula": "CuMgZn2S4", "space_group": "I-42m", "property": "plasma frequency and Fermi velocity", "method": {"name": "r²SCAN", "program": "The DFT code and BoltzTraP2 26.3.1", "known_error": "In our tests on 28 metals, its plasma frequencies missed the measured ones by 13% in the median and were mostly too high, most of all in the magnets Fe and FeSn, at 1.7 and 2.6 times the measured."}, "notes": ["BoltzTraP2 interpolated the bands from 153 irreducible k-points. The sums over the Fermi surface are at 300 K, without spin–orbit coupling. The plasma frequency is Drude's, unscreened. All electrons are taken to have one mean free path λ, which isn't calculated. Correlations that make electrons heavier are left out.", "These are the figures of the magnetic order that is given, and can change much with that order."], "caution": "The crystal's structure or ground state is in some doubt; see the notes after the results.", "values": {"plasma_frequency_eV": 2.03, "rms_fermi_velocity_1e5_m_per_s": 2.13, "resistivity_times_mean_free_path_1e-16_ohm_m2": 28.1, "lowest_plasma_frequency_eV": 1.92, "highest_plasma_frequency_eV": 2.22, "resistivity_times_mean_free_path_along_best_axis_1e-16_ohm_m2": 24.9, "resistivity_times_mean_free_path_along_worst_axis_1e-16_ohm_m2": 30.1, "spin_polarisation_of_current_percent": -61}, "structure": {"cell": {"a": 5.368, "c": 11.012}, "sites": [["Cu", "2a", 0, 0, 0], ["Mg", "2b", 0, 0, 0.5], ["Zn", "4d", 0, 0.5, 0.25], ["S", "8i", 0.2375, 0.2375, 0.1276]], "relaxed_in": "r²SCAN", "starting_structure": "a calculated one from the Alexandria database"}, "ground_state": {"method": "r²SCAN", "program": "dft", "energy_above_hull_meV_per_atom": 91, "magnetic_order": "ferromagnetic", "kind_of_order_is_decided_in_this_method": false}, "notes_on_the_results": {"notes": ["The plasma frequency is 1.92 eV in the ab plane and 2.22 along c, with a root mean square of 2.03.", "The resistivity times λ is 30.1 × 10⁻¹⁶ Ω m² in the ab plane and 24.9 along c, with a harmonic mean of 28.1.", "The mean plasma frequency is 0.90 eV for the majority spin and 1.82 eV for the minority spin, which add in squares. In these sums the two spins have 0.14 and 0.55 states per eV and atom, with root-mean-square velocities of 2.10 and 2.14 × 10⁵ m/s. With one relaxation time, the current's spin polarisation is 61%, in favour of the minority spin.", "The remaining notes are on the crystal's structure and ground state.", "The magnetic order is undecided, since the lowest states are too close to rank with confidence. DFT often gives a metal weak moments that the real one lacks, so this one's may not be real."]}, "run_times": {"this_property": ["r²SCAN single point with band energies, 3 runs (8 atoms, 600 k-points, spin-polarised): from 12 s (bands at 50 k-points) to 29 s (bands at 320 k-points) on 16 vCPUs (AMD EPYC), summing to 65 s.", "BoltzTraP2, band interpolation and Boltzmann transport, 2 runs (8 atoms, 6 bands): 3 s (50 irreducible k-points) and 3 s (153 irreducible k-points) on 4 vCPUs (Intel Xeon).", "Together these used 18 vCPU-minutes."]}}